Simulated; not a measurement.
{"formula": "Hf6FeRu5", "space_group": "Immm", "property": "magnetic ground state among collinear orders", "method": {"name": "r²SCAN", "program": "dft", "known_error": "On metals of V to Ni other than oxides and halides in our tests, it told rightly whether a magnet has a net moment or is an antiferromagnet in 82 of 96, made strong magnets' net moments 14% too large on average, and gave moments to 13 of 22 that have no magnetic order. Its competing phases and elements may have used any of our builds. Put on one zero, their energies agreed within 0.13 meV per atom in nine of ten, but about one magnetic run in fifty ended in another state."}, "notes": ["The moments are spins alone, and a site's is that within a sphere whose radius is about 0.4 of its atom's shortest bond.", "A label such as Hf2 counts that element's sites, in the structure's order.", "The values with spin–orbit coupling rest on a further run, with no atom moved and the spins started along c. All the others leave it out.", "r²SCAN puts the magnetic metals Cr, Fe and Co too low in energy beside many of their compounds, so one that has been made can seem unstable, most of all where that element is among its competing phases.", "Plain r²SCAN's moments in the antiferromagnetic metals that we tested were about right where the measured ones are large, but 1 to 2 μB too high where those are about 2 μB or less. Plain r²SCAN also gives moments, small or large, to many metals that have no magnetic order."], "caution": "Some of these results are doubtful; see the notes after them.", "values": {"magnetic_order": "antiferromagnetic", "kind_of_order_is_decided_in_this_method": true, "net_moment_μB_per_formula_unit": 0.0, "site_moments_μB": {"Hf2": [0.03, -0.03], "Fe": [1.04, -1.04], "Ru1": [0.09, -0.09]}, "with_spin_orbit": {"sizes_of_spin_moments_μB": {"Fe": 1.06}}, "without_it_on_the_same_k_points": {"sizes_of_spin_moments_μB": {"Fe": 1.06}}, "list_of_orders": [{"order": "the ground state's order (spins opposed in all of the Fe–Fe pairs at 4.55 Å, none at 6.44 Å and half at 7.88 Å)", "energy_meV_per_magnetic_atom": -12.4}, {"order": "parallel spins on Fe", "energy_meV_per_magnetic_atom": 0}, {"order": "spins opposed in none of the Fe–Fe pairs at 4.55 Å, none at 6.44 Å and all at 7.88 Å", "energy_meV_per_magnetic_atom": 0.4}, {"order": "spins opposed in all of the Fe–Fe pairs at 4.55 Å, all at 6.44 Å and half at 7.88 Å (0.7 μB on Fe)", "energy_meV_per_magnetic_atom": 1.4}]}, "structure": {"cell": {"a": 4.548, "b": 6.445, "c": 13.642}, "sites": [["Hf", "4g", 0, 0.2471, 0], ["Hf", "8l", 0, 0.2516, 0.3348], ["Fe", "2b", 0, 0.5, 0.5], ["Ru", "2c", 0.5, 0.5, 0], ["Ru", "4i", 0, 0, 0.1665], ["Ru", "4j", 0.5, 0, 0.3333]], "relaxed_in": "r²SCAN", "starting_structure": "a calculated one from the Alexandria database"}, "ground_state": {"method": "r²SCAN", "program": "dft", "energy_above_hull_meV_per_atom": 18}, "notes_on_the_results": {"notes": ["By their coarse meshes of k-points, the list's energies can be several meV off.", "Spins are opposed in all of the Fe–Fe pairs at 4.55 Å and in none at 6.45 Å. The spins form alternating (101) layers, 4.3 Å apart.", "This is the lowest state found from ten collinear starts. The list's distances and energies, per Fe, are from rougher runs with fewer k-points, on the structure relaxed from parallel spins. With the two compared states relaxed and with the full k-points, this state lies 13.0 meV per Fe below the state whose large Fe spins are parallel. The list leaves out further states, from +17.1 up."]}}